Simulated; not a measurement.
{"formula": "Ba3Np2O4N3", "space_group": "P-1", "property": "Bader charges", "method": {"name": "r²SCAN, with Bader's analysis of the density", "program": "our DFT code", "known_error": "In our tests on over 100 crystals, our DFT code's and VASP's mean charges of an element differed by 0.01 e in the median, and by about 0.3 e at most, in perchlorates, where our DFT code's match a calculation with all the electrons."}, "notes": ["Sites are numbered by element in the order of the structure's list, and are given only where an element's atoms differ by 0.05 e or more.", "A Bader charge is not an oxidation state: in a salt it's usually smaller, and in an alloy it also counts how the atoms share the space.", "Our own script averages the atoms' charges, and gives any maximum of the density on a bond between two like atoms of a non-metal or metalloid to those atoms.", "The remaining notes are on the crystal's structure and ground state.", "A partly filled 5f shell has several states in r²SCAN, and a calculation can end in one that is up to 0.1 eV per atom above the lowest, with another gap and another ranking of the magnetic orders. An order of the 5f electrons can distort a crystal far more here than it really does: in our tests it strained a cubic one by 3.5%.", "The ground state's moments on neptunium are the spins alone, without the orbital moments that spin–orbit coupling brings. The real moments on neptunium, and their order, may be quite different, or they may vanish.", "r²SCAN puts the filled 5f levels of neptunium too high and the empty ones too low, so the real gap may be much wider than r²SCAN's. Spin–orbit coupling, which is left out, splits the 5f bands of neptunium, and may change the band gap markedly.", "r²SCAN can choose the wrong magnetic order, or give one to a crystal that really has none."], "structure": {"cell": {"a": 6.189, "b": 6.199, "c": 11.38, "alpha": 74.33, "beta": 89.76, "gamma": 88}, "sites": [["Ba", "2i", 0.2365, 0.4447, 0.1279], ["Ba", "2i", 0.2446, 0.076, 0.8702], ["Ba", "2i", 0.245, 0.2555, 0.4996], ["Np", "2i", 0.2517, 0.6501, 0.6968], ["Np", "2i", 0.2518, 0.8505, 0.3067], ["O", "2i", 0.001, 0.4077, 0.6763], ["O", "2i", 0.2196, 0.5007, 0.8952], ["O", "2i", 0.2294, 0.9122, 0.1193], ["O", "2i", 0.4995, 0.886, 0.7253], ["N", "2i", 0.0255, 0.8721, 0.7015], ["N", "2i", 0.272, 0.788, 0.4856], ["N", "2i", 0.4749, 0.4253, 0.6933]], "relaxed_in": "r²SCAN", "starting_structure": "a calculated one from the Alexandria database"}, "values": {"mean_charges_e": {"Ba": 1.53, "Np": 2.43, "O": -1.3, "N": -1.41}, "charges_of_unlike_sites_e": {"Np1": 2.46, "Np2": 2.4, "O1": -1.29, "O2": -1.34, "O3": -1.28, "O4": -1.29}, "mean_basin_volumes_Å3": {"Ba": 24.8, "Np": 14.9, "O": 15.4, "N": 14.7}}, "ground_state": {"method": "r²SCAN", "program": "our DFT code", "energy_above_hull_meV_per_atom": null, "magnetic_order": "antiferromagnetic"}, "notes_on_the_results": {"notes": ["The remaining notes are on the crystal's structure and ground state.", "The crystal's relaxation began in space group Immm with 12 atoms in the primitive cell, and didn't keep that symmetry.", "The f electrons can settle in several states here, and a plain start needn't reach the lowest. So after a first relaxation and search of the magnetic orders, our DFT code searched for it, on coarse settings and with no symmetry imposed. The r²SCAN structure and order were then found again, starting from that search's orbitals. A lower state may still exist, as in a larger cell. The crystal isn't compared with competing phases, since their orbitals weren't searched in that way. The ground state wasn't run with spin–orbit coupling, since such a run can't be started from chosen orbitals here."]}, "run_times": {"this_property": ["Our DFT code, r²SCAN single point with Bader charges (24 atoms, 96 k-points, spin-polarised): 15 min on 4 vCPUs (Intel Xeon)."]}}